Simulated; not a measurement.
{"material": "amorphous SiO₂/largely crystalline HfO₂ with an oxide layer of 50% Ba and 50% V", "family": "dipole layers between amorphous silica and largely crystalline hafnia", "design": {"dopant": "Ba", "codopant": "V", "share": 50}, "added_cations_1e14_per_cm2": {"Ba": 3.63, "V": 3.63}, "method": "Learned potentials made this structure. NEP89 quenched the two films, and PET-MAD relaxed them, and then, with every mass set to 25 u, melted the middle of the stack at 5000 K, held it at 3200 K for 4.5 ps, cooled it to 1400 K in 9 ps and then to 100 K, and relaxed it. r²SCAN at 500 eV (PAW, Γ point, dipole correction) then relaxed it for up to 12 steps, towards 0.12 eV/Å. Atoms tagged 0 stayed where the potentials put them, and those tagged 2 moved as one body. The undoped stacks' and crystalline oxides' values were calculated beforehand in the DFT code, with the same PAW files. A threshold shift is the vacuum step of a blank, which is the same stack with a layer of HfO₂, less this stack's.", "check_against_measurements": "This method missed its check: for six elements, differences between mean shifts were 0.32 V off, where 0.25 was allowed and predicting no change gives 0.44. That supports a large change's direction, and not its size. The other quantities are unchecked. No measured shift was compared for Ba. No measured shift was compared for V.", "limits": "There is no silicon channel, gate metal or fixed charge, and the layer was put at the interface by hand. The potentials have no explicit long-range electrostatics. PET-MAD's energies favour large dipoles more than r²SCAN's do, so it probably exaggerates differences between layers. The slab's free faces can set its gap. The melt's height is fixed by an assumed volume for each oxide, which the added thickness mostly repeats.", "note": "This is one small glass. Its step scatters from glass to glass by 0.6 to 1.2 V, depending on the layer, so only the mean of many is a prediction. A state's shares are as the DFT code divides it among the atoms, and another division would give other shares.", "zero_of_the_shifts": "The blank only adds HfO₂ to HfO₂, which should shift nothing, yet its vacuum step lies 0.26 ± 0.05 V from that of the stack with no layer, for an unknown cause. So the zero of these shifts is unsure by about that much, and those from the blank were mostly more negative than the measured ones.", "threshold_shift_of_all_cells_V": {"mean": -0.621, "standard_error": 0.083, "cells": 127, "mean_from_the_stack_with_no_layer": -0.362}, "r2SCAN": {"vacuum_step_hafnia_less_silica_eV": 0.249, "slab_gap_eV": 2.003, "highest_filled_state_shares": {"O": 0.96, "Si": 0.0, "Hf": 0.04, "Ba": 0.0, "V": 0.0}, "lowest_empty_state_shares": {"O": 0.23, "Si": 0.0, "Hf": 0.04, "Ba": 0.0, "V": 0.73}, "threshold_shift_V": -1.539, "largest_force_left_eV_per_angstrom": 0.043, "dopants": {"Ba": {"effective_coordination_number": 5.91, "oxygen_bond_angstrom": 2.715, "share_of_its_oxygens_on_Si": 0.3, "share_of_its_oxygens_on_Hf": 0.45}, "V": {"effective_coordination_number": 3.97, "oxygen_bond_angstrom": 1.733, "share_of_its_oxygens_on_Si": 0.0, "share_of_its_oxygens_on_Hf": 0.71}}, "Si_O_Si_bridges": 47, "oxygens_on_one_Si": 2, "O_O_bonds": 0}, "structure_from_the_learned_potentials": {"cell_angstrom": [10.5, 10.5, 30.0], "elements": "O O O Si O Si Si Si Si O O O Si O O Si O O Si O Si O O Si O Si O Si O Si O O O O O Si O O Si O Si O O O O O O Si O O O O O O O Si O Si Si Si Si O Si O O O O O Si O O O O Hf O Hf Hf O O O O O O O O O Hf Hf O O O Hf O Hf O O O O Hf O Hf O O O Hf O Hf Hf O O O O Hf Hf Hf O Hf Hf O Hf O O O Hf Hf Hf O O O Hf O Hf O O O O O O O O Hf O O O Ba O O O O O O Ba V O O O O Ba O Ba V V O O O V", "tags": "1010011110010111110000110000100011111101010100100001000111101011010101002212212212222111212111222221221121112122122111121111221212211121211112221111111111111111111111", "positions_angstrom": [[2.953, 5.286, 10.078], [8.64, 5.703, 7.631], [2.136, 9.761, 9.266], [5.654, 4.928, 6.821], [6.681, 10.021, 8.93], [5.986, 0.973, 9.207], [0.703, 4.087, 11.92], [2.672, 6.175, 11.385], [1.627, 4.809, 9.281], [6.353, 4.644, 8.267], [8.553, 8.902, 7.512], [1.053, 2.577, 12.39], [1.719, 0.686, 8.612], [5.728, 1.264, 12.357], [7.873, 6.145, 11.958], [9.285, 10.195, 11.544], [4.602, 0.972, 10.055], [8.342, 0.869, 12.171], [2.967, 1.622, 6.042], [2.766, 3.223, 5.732], [8.082, 9.222, 9.01], [2.188, 3.916, 8.1], [7.867, 7.818, 9.828], [1.418, 1.238, 11.524], [8.873, 7.211, 5.484], [7.969, 4.474, 8.478], [9.904, 9.843, 5.472], [2.728, 4.519, 6.685], [9.723, 4.461, 12.409], [0.227, 0.651, 6.012], [0.451, 7.987, 6.853], [4.494, 1.259, 5.549], [7.373, 3.412, 12.197], [9.138, 10.08, 9.928], [8.384, 4.494, 10.021], [2.788, 8.32, 9.526], [1.359, 1.552, 9.936], [6.269, 8.106, 11.948], [8.563, 2.838, 6.09], [2.899, 0.746, 12.005], [8.208, 5.837, 6.06], [7.031, 1.844, 10.113], [2.876, 1.287, 7.637], [3.976, 3.131, 11.769], [8.455, 3.114, 7.703], [5.592, 3.574, 5.956], [1.751, 5.267, 12.411], [9.53, 8.482, 6.299], [0.432, 0.506, 7.628], [6.58, 5.996, 6.013], [1.726, 0.815, 5.35], [1.963, 7.524, 10.752], [4.114, 5.325, 6.946], [0.811, 6.047, 8.639], [7.326, 1.817, 5.674], [7.725, 7.661, 11.428], [4.194, 8.963, 13.119], [4.288, 1.614, 11.553], [4.637, 8.115, 11.869], [1.43, 6.865, 7.387], [7.112, 1.861, 11.739], [1.761, 5.754, 6.236], [8.314, 4.618, 11.629], [0.64, 4.09, 10.309], [8.563, 4.352, 5.404], [4.05, 6.563, 12.134], [5.712, 1.647, 7.788], [4.242, 8.446, 10.288], [5.797, 2.002, 6.217], [8.772, 8.735, 12.142], [2.737, 7.598, 8.018], [9.898, 2.016, 5.708], [8.202, 3.06, 22.836], [9.675, 10.058, 24.221], [4.875, 10.008, 16.269], [9.677, 3.059, 24.221], [1.838, 8.308, 23.118], [7.141, 4.761, 21.037], [0.471, 4.807, 24.588], [2.951, 6.558, 22.833], [6.427, 1.824, 16.199], [5.672, 6.56, 22.639], [8.53, 1.31, 24.649], [3.279, 4.809, 24.647], [8.2, 6.562, 22.837], [1.597, 7.722, 20.733], [4.497, 3.713, 18.781], [6.206, 10.064, 20.33], [0.47, 8.309, 24.591], [7.663, 6.754, 16.996], [5.671, 10.059, 22.64], [10.04, 0.006, 20.63], [4.457, 7.528, 19.651], [2.793, 6.335, 19.842], [0.425, 3.058, 22.633], [5.719, 1.308, 24.596], [2.953, 3.059, 22.832], [8.531, 8.311, 24.65], [4.425, 3.058, 24.223], [7.098, 1.161, 21.1], [7.088, 1.31, 23.125], [3.278, 1.31, 24.646], [1.715, 4.948, 21.034], [0.674, 10.27, 18.944], [7.09, 4.81, 23.123], [6.32, 5.325, 18.512], [6.113, 6.418, 20.358], [8.204, 8.517, 18.145], [0.422, 10.058, 22.634], [8.161, 6.807, 19.623], [0.423, 6.559, 22.634], [8.532, 4.811, 24.648], [8.573, 5.302, 18.27], [7.086, 8.31, 23.126], [1.84, 4.807, 23.118], [4.398, 5.133, 20.269], [4.263, 8.805, 18.018], [10.184, 6.925, 20.661], [8.192, 3.383, 18.42], [4.422, 10.058, 24.224], [6.25, 9.05, 18.505], [5.888, 2.555, 19.406], [1.828, 3.774, 15.843], [7.614, 2.948, 20.294], [1.839, 1.309, 23.117], [9.676, 6.559, 24.22], [10.179, 4.967, 17.009], [5.72, 4.808, 24.593], [6.218, 5.683, 15.099], [4.423, 6.557, 24.223], [5.674, 3.058, 22.639], [2.621, 0.937, 19.137], [4.234, 10.327, 19.674], [9.503, 8.634, 21.11], [3.278, 8.309, 24.645], [8.351, 10.219, 19.354], [0.47, 1.31, 24.588], [9.532, 2.038, 20.438], [0.711, 8.911, 16.269], [9.948, 4.912, 19.849], [0.802, 3.248, 20.362], [2.95, 10.059, 22.834], [8.199, 10.06, 22.837], [5.718, 8.309, 24.598], [4.126, 4.177, 14.104], [4.907, 7.353, 16.677], [8.354, 9.495, 16.503], [4.005, 1.689, 14.914], [10.263, 7.807, 18.553], [2.304, 5.001, 18.326], [0.332, 0.065, 11.946], [8.994, 1.356, 17.141], [4.88, 1.267, 16.294], [2.639, 10.022, 17.572], [6.682, 8.307, 21.063], [3.919, 1.899, 17.668], [2.885, 2.836, 19.766], [6.676, 8.57, 14.844], [0.803, 2.679, 18.245], [2.564, 10.062, 14.552], [5.818, 5.892, 16.701], [1.168, 4.146, 17.284], [4.669, 4.572, 16.854], [2.447, 7.607, 18.072], [1.43, 1.193, 20.901], [1.129, 8.768, 17.828]]}, "structure_after_r2SCAN": {"cell_angstrom": [10.5, 10.5, 30.0], "elements": "O O O Si O Si Si Si Si O O O Si O O Si O O Si O Si O O Si O Si O Si O Si O O O O O Si O O Si O Si O O O O O O Si O O O O O O O Si O Si Si Si Si O Si O O O O O Si O O O O Hf O Hf Hf O O O O O O O O O Hf Hf O O O Hf O Hf O O O O Hf O Hf O O O Hf O Hf Hf O O O O Hf Hf Hf O Hf Hf O Hf O O O Hf Hf Hf O O O Hf O Hf O O O O O O O O Hf O O O Ba O O O O O O Ba V O O O O Ba O Ba V V O O O V", "tags": "1010011110010111110000110000100011111101010100100001000111101011010101002212212212222111212111222221221121112122122111121111221212211121211112221111111111111111111111", "positions_angstrom": [[2.96, 5.341, 10.055], [8.64, 5.703, 7.631], [2.128, 9.768, 9.254], [5.654, 4.928, 6.821], [6.681, 10.021, 8.93], [5.983, 0.971, 9.208], [0.703, 4.124, 11.926], [2.66, 6.227, 11.361], [1.64, 4.819, 9.282], [6.353, 4.644, 8.267], [8.553, 8.902, 7.512], [1.032, 2.606, 12.375], [1.719, 0.686, 8.612], [5.708, 1.297, 12.352], [7.861, 6.157, 11.932], [9.279, 10.219, 11.525], [4.605, 0.954, 10.054], [8.318, 0.88, 12.161], [2.967, 1.622, 6.042], [2.766, 3.223, 5.732], [8.082, 9.222, 9.01], [2.188, 3.916, 8.1], [7.898, 7.814, 9.815], [1.409, 1.284, 11.498], [8.873, 7.211, 5.484], [7.969, 4.474, 8.478], [9.904, 9.843, 5.472], [2.728, 4.519, 6.685], [9.716, 4.479, 12.405], [0.227, 0.651, 6.012], [0.451, 7.987, 6.853], [4.494, 1.259, 5.549], [7.367, 3.43, 12.192], [9.132, 10.105, 9.909], [8.39, 4.486, 10.016], [2.789, 8.334, 9.507], [1.344, 1.579, 9.907], [6.277, 8.152, 11.875], [8.563, 2.838, 6.09], [2.884, 0.791, 11.95], [8.208, 5.837, 6.06], [7.021, 1.857, 10.107], [2.876, 1.287, 7.637], [3.986, 3.178, 11.666], [8.455, 3.114, 7.703], [5.592, 3.574, 5.956], [1.742, 5.32, 12.381], [9.53, 8.482, 6.299], [0.432, 0.506, 7.628], [6.58, 5.996, 6.013], [1.726, 0.815, 5.35], [1.947, 7.571, 10.732], [4.114, 5.325, 6.946], [0.811, 6.047, 8.639], [7.326, 1.817, 5.674], [7.737, 7.674, 11.418], [4.202, 9.086, 12.996], [4.273, 1.652, 11.53], [4.647, 8.17, 11.807], [1.43, 6.865, 7.387], [7.091, 1.885, 11.731], [1.761, 5.754, 6.236], [8.311, 4.634, 11.623], [0.656, 4.111, 10.314], [8.563, 4.352, 5.404], [4.035, 6.635, 12.102], [5.712, 1.647, 7.788], [4.256, 8.446, 10.216], [5.797, 2.002, 6.217], [8.787, 8.756, 12.119], [2.737, 7.598, 8.018], [9.898, 2.016, 5.708], [7.937, 3.704, 22.529], [9.411, 10.703, 23.913], [4.734, 10.558, 16.065], [9.413, 3.703, 23.914], [1.574, 8.953, 22.81], [6.878, 5.4, 20.725], [0.207, 5.451, 24.281], [2.687, 7.203, 22.526], [5.97, 2.564, 15.705], [5.408, 7.205, 22.332], [8.266, 1.954, 24.342], [3.014, 5.453, 24.34], [7.935, 7.206, 22.53], [1.327, 8.341, 20.414], [4.232, 4.31, 18.492], [5.927, 10.721, 20.057], [0.206, 8.954, 24.284], [7.434, 7.444, 16.711], [5.406, 10.703, 22.332], [9.776, 0.665, 20.321], [4.177, 8.163, 19.426], [2.525, 6.938, 19.562], [0.16, 3.702, 22.326], [5.455, 1.953, 24.289], [2.689, 3.703, 22.525], [8.266, 8.955, 24.342], [4.16, 3.702, 23.916], [6.833, 1.818, 20.799], [6.824, 1.954, 22.817], [3.013, 1.954, 24.339], [1.456, 5.569, 20.728], [0.418, 10.842, 18.645], [6.825, 5.454, 22.816], [6.088, 5.981, 18.195], [5.874, 7.072, 20.061], [7.966, 9.183, 17.914], [0.158, 10.702, 22.327], [7.905, 7.437, 19.332], [0.158, 7.204, 22.327], [8.267, 5.456, 24.341], [8.364, 5.959, 17.941], [6.822, 8.955, 22.819], [1.576, 5.452, 22.81], [4.155, 5.753, 19.933], [4.024, 9.397, 17.788], [9.9, 7.558, 20.381], [7.931, 4.062, 18.107], [4.158, 10.703, 23.917], [6.003, 9.632, 18.266], [5.658, 3.16, 19.042], [1.645, 4.348, 15.541], [7.357, 3.594, 19.988], [1.575, 1.954, 22.81], [9.411, 7.204, 23.913], [9.938, 5.533, 16.653], [5.455, 5.453, 24.286], [6.044, 6.232, 14.874], [4.158, 7.202, 23.916], [5.41, 3.702, 22.332], [2.324, 1.547, 18.798], [3.963, 10.965, 19.357], [9.234, 9.292, 20.751], [3.013, 8.953, 24.338], [8.078, 10.918, 19.047], [0.206, 1.954, 24.281], [9.273, 2.702, 20.108], [0.444, 9.417, 15.995], [9.701, 5.55, 19.529], [0.555, 3.876, 20.039], [2.686, 10.704, 22.526], [7.935, 10.704, 22.529], [5.454, 8.953, 24.291], [4.19, 4.438, 14.002], [4.643, 7.956, 16.394], [8.14, 10.166, 16.27], [3.554, 1.986, 14.637], [10.007, 8.364, 18.258], [2.035, 5.589, 18.022], [0.319, 0.109, 11.914], [8.644, 2.062, 16.784], [4.533, 1.788, 15.989], [2.393, 10.588, 17.245], [6.43, 8.961, 20.766], [3.621, 2.505, 17.336], [2.645, 3.426, 19.472], [6.565, 9.08, 14.641], [0.578, 3.256, 17.925], [2.47, 10.131, 14.456], [5.569, 6.501, 16.453], [0.937, 4.729, 16.954], [4.4, 5.194, 16.581], [2.198, 8.186, 17.782], [1.15, 1.821, 20.574], [0.866, 9.331, 17.559]]}, "run_times": ["melt and quench of 2 cells with the learned potential PET-MAD, 64 runs (166 atoms): 2,913 to 5,235 s each on 4 vCPUs (AMD EPYC, Intel Xeon).", "r²SCAN relaxation, 128 runs (166 atoms): 122 to 1,188 s each on 16 vCPUs (AMD EPYC, Intel Xeon).", "HSE06 single point, 4 runs (166 atoms): 581 to 1,053 s each on 16 vCPUs (AMD EPYC)."]}